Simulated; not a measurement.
{"formula": "Ce5Hf2O12", "space_group": "C2/m", "property": "magnetic ground state among collinear orders", "method": {"name": "r²SCAN+U (U = 1 eV on Ce)", "program": "dft", "known_error": "On oxides and halides of Ce and uranium we have tested it on only two measured magnets, which are too few to give its error."}, "notes": ["The moments are spins alone, and a site's is that within a sphere whose radius is about 0.4 of its atom's shortest bond.", "A label such as Ce1 counts that element's sites, in the structure's order.", "The values with spin–orbit coupling rest on a further run, with no atom moved and the spins started along c. All the others leave it out. A small change in Ce's spin doesn't show that the coupling matters little.", "The polarisation is averaged over about 0.1 eV."], "caution": "Some of these results are doubtful; see the notes after them.", "values": {"magnetic_order": "ferromagnetic", "kind_of_order_is_decided_in_this_method": false, "net_moment_μB_per_formula_unit": 4.0, "magnetisation_T": 0.16, "site_moments_μB": {"Ce1": 0.88, "Ce2": 0.69, "Ce3": 0.78}, "spin_polarisation_at_fermi_level_percent": 100, "whole_band_gap_of_the_insulating_spin_eV": 4.38, "with_spin_orbit": {"sizes_of_spin_moments_μB": {"Ce": {"from": 0.68, "to": 0.87}}, "net_spin_moment_μB_per_formula_unit": 3.94}, "without_it_on_the_same_k_points": {"sizes_of_spin_moments_μB": {"Ce": {"from": 0.69, "to": 0.88}}, "net_spin_moment_μB_per_formula_unit": 4.0}, "list_of_orders": [{"order": "parallel spins", "energy_meV_per_magnetic_atom": 0}, {"order": "spins opposed in none of the Ce2–Ce3 pairs at 3.61 Å, all of the Ce1–Ce2 pairs at 3.75 Å, none of the Ce2–Ce2 pairs at 3.78 Å and none of the Ce2–Ce3 pairs at 4.83 Å", "energy_meV_per_magnetic_atom": 0.4}, {"order": "spins opposed in none of the Ce2–Ce3 pairs at 3.61 Å, none of the Ce1–Ce2 pairs at 3.75 Å, half of the Ce2–Ce2 pairs at 3.78 Å and all of the Ce2–Ce3 pairs at 4.83 Å", "energy_meV_per_magnetic_atom": 1.1}]}, "structure": {"cell": {"a": 12.891, "b": 6.189, "c": 7.562, "beta": 106.95}, "sites": [["Ce", "2a", 0, 0, 0], ["Ce", "4i", 0.3041, 0, 0.1407], ["Ce", "4i", 0.3039, 0, 0.6636], ["Hf", "4h", 0, 0.2435, 0.5], ["O", "4i", 0.0017, 0, 0.3168], ["O", "4i", 0.4983, 0, 0.685], ["O", "8j", 0.1558, 0.2488, 0.0732], ["O", "8j", 0.1666, 0.2704, 0.5873]], "relaxed_in": "r²SCAN+U (U = 1 eV on Ce)", "starting_structure": "a calculated one from the Alexandria database"}, "ground_state": {"method": "r²SCAN+U", "program": "dft", "energy_above_hull_meV_per_atom": 32}, "notes_on_the_results": {"notes": ["By their coarse meshes of k-points, the list's energies can be several meV off.", "The magnetic order is undecided, since the lowest states are too close to rank with confidence. One of them has a net moment of 2.2 μB per formula unit, and the values are for another. The pairs that O bridges at over 140° are Ce–O–Ce at 4.83 Å (153°).", "This is the lowest state found from 16 collinear starts. The list's distances and energies, per Ce, are from rougher runs with fewer k-points, on the structure relaxed from parallel spins. With the full k-points, and relaxed only where that promised a gain, the best other state lies 0.4 meV per Ce higher. The list leaves out further states, from +2.7 up.", "The electrons with a U may settle in several states, and this is the lowest that a search found in this cell. The orbitals with a U have less symmetry than the starting structure, and the atoms were free to follow. The moment on Ce is the spin alone, without the orbital moment, which opposes the spin and is usually larger. A run that starts from free atoms' orbitals, with high parallel spins, ends instead in another metallic state. That lies 6 meV per atom above the lowest state that a search of the orbitals finds, with both on a starting guess that a learned potential had relaxed and DFT hadn't.", "It is a half-metal, with its gap in the minority spin.", "The crystal comes out as a metal with its U, which suits insulators: a U favours moments, and an order of charges or orbitals that would open a gap can be missed."]}}